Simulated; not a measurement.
{"material": "amorphous SiO₂/largely crystalline HfO₂ with an oxide layer of 50% Dy and 50% In, at 3.6×10¹⁴ cations/cm²", "family": "thinner and thicker dipole layers between amorphous silica and largely crystalline hafnia", "design": {"dopant": "Dy", "codopant": "In", "share": 50, "cations": 4}, "added_cations_1e14_per_cm2": {"Dy": 1.81, "In": 1.81}, "method": "Learned potentials made this structure. NEP89 quenched the two films, and PET-MAD relaxed them, and then, with every mass set to 25 u, melted the middle of the stack at 5000 K, held it at 3200 K for 4.5 ps, cooled it to 1400 K in 9 ps and then to 100 K, and relaxed it. r²SCAN in our DFT code at 500 eV (PAW, Γ point, dipole correction) then relaxed it for up to 12 steps, towards 0.12 eV/Å. Atoms tagged 0 stayed where the potentials put them, and those tagged 2 moved as one body. The undoped stacks' and crystalline oxides' values were calculated beforehand in our DFT code, with the same PAW files. A threshold shift is the vacuum step of a blank, which is the same stack with a layer of HfO₂, less this stack's. The learned potential is poor for open 4f shells, so it melted Y in place of Dy, and only the DFT relaxation tells the two apart. There Dy is trivalent, with its 4f electrons held in the core, so their levels are left out of the gap. The blank's layer has as many cations as this one. What HSE06 adds to the blank is taken from a blank with eight. No cell was tested for whether bonds still join the silica to the hafnia.", "check_against_measurements": "At this dose the method failed its check. With La, Al and Y, mean shifts from the blank were 0.165 V off, where predicting no shift gives 0.166, though the three came out in the measured order. From the stack with no layer, which wasn't the check's zero, they were 0.05 V off. The measured values were interpolated or scaled from other doses, and the other elements and quantities are unchecked at this one. Measured with Dy alone, in other stacks: about −0.25 V from a 1 nm cap, of which an unknown share reached the interface (Van Elshocht et al., Journal of Vacuum Science and Technology B 27, 209, 2009). No measured shift was compared for In.", "limits": "There is no silicon channel, gate metal or fixed charge, and the layer was put at the interface by hand. The potentials have no explicit long-range electrostatics. PET-MAD's energies favour large dipoles more than r²SCAN's do, so it probably exaggerates differences between layers. The slab's free faces can set its gap. The melt's height is fixed by an assumed volume for each oxide, which the added thickness mostly repeats.", "note": "This is one small glass. Its step scatters from glass to glass by 0.6 to 1.2 V, depending on the layer, so only the mean of many is a prediction. A state's shares are as our DFT code divides it among the atoms, and another division would give other shares.", "caution": "Some of these results are doubtful; see the notes after them.", "zero_of_the_shifts": "The blank only adds HfO₂ to HfO₂, which should shift nothing, yet its vacuum step lies 0.21 ± 0.05 V from that of the stack with no layer, for an unknown cause. So the zero of these shifts is unsure by about that much, and those from the blank were mostly more negative than the measured ones. This layer's mean shift is negative from the blank and positive from the stack with no layer, so the calculation doesn't show which way it moves a threshold.", "threshold_shift_of_all_cells_V": {"mean": -0.118, "standard_error": 0.064, "cells": 128, "mean_from_the_stack_with_no_layer": 0.095}, "r2SCAN": {"vacuum_step_hafnia_less_silica_eV": -1.474, "slab_gap_eV": 3.951, "highest_filled_state_shares": {"O": 0.96, "Si": 0.0, "Hf": 0.04, "In": 0.0, "Dy": 0.0}, "lowest_empty_state_shares": {"O": 0.49, "Si": 0.02, "Hf": 0.14, "In": 0.35, "Dy": 0.01}, "threshold_shift_V": 0.285, "largest_force_left_eV_per_angstrom": 0.071, "dopants": {"Dy": {"effective_coordination_number": 6.0, "oxygen_bond_angstrom": 2.288, "share_of_its_oxygens_on_Si": 0.55, "share_of_its_oxygens_on_Hf": 0.45}, "In": {"effective_coordination_number": 4.42, "oxygen_bond_angstrom": 2.094, "share_of_its_oxygens_on_Si": 0.22, "share_of_its_oxygens_on_Hf": 0.89}}, "Si_O_Si_bridges": 43, "oxygens_on_one_Si": 10, "O_O_bonds": 0}, "structure_from_the_learned_potentials": {"cell_angstrom": [10.5, 10.5, 28.0], "elements": "O O Si O O O O O O O Si O O O Si Si O O Si Si O O Si Si O O Si O Si Si O Si Si Si Si Si O Si Si O Si O Si O O O O O Si O O O O O O Si O O O O O O O Si O O Si O O O O O O Hf Hf Hf O O O Hf O O O O O Hf O O O Hf Hf Hf O O O Hf O O O O O Hf O O O O O O O Hf O O O O Hf O Hf O O Hf Hf O O O Hf O O O O O Hf O Hf Hf Hf Hf O Hf O O O Hf O Hf O O O In O Dy O Dy In O", "tags": "1010001011010010111101101000001110001111111110101111000010000010000101112211222121112211111212222121121221212212111112122111222222211112111222211111111111", "positions_angstrom": [[8.371, 8.9, 10.089], [10.096, 2.97, 6.194], [0.972, 9.606, 11.281], [10.276, 7.886, 8.317], [8.275, 9.634, 7.674], [0.673, 5.413, 7.436], [8.277, 4.6, 10.581], [6.567, 9.819, 5.529], [1.297, 6.402, 9.877], [0.708, 0.526, 12.046], [7.968, 6.648, 6.543], [5.963, 6.077, 13.11], [10.433, 0.871, 7.739], [6.603, 4.826, 8.535], [6.284, 7.219, 12.015], [10.237, 1.318, 6.184], [3.464, 2.294, 11.526], [4.509, 2.544, 16.413], [9.771, 1.291, 12.286], [1.744, 5.117, 10.74], [8.426, 7.992, 5.687], [4.506, 0.028, 11.417], [3.962, 1.051, 12.57], [3.906, 7.888, 8.093], [2.569, 5.446, 12.099], [9.047, 0.356, 5.56], [1.273, 0.52, 8.57], [5.052, 3.951, 6.714], [8.095, 9.594, 6.061], [8.754, 8.41, 8.626], [5.707, 4.067, 10.92], [3.965, 9.016, 11.092], [3.187, 2.63, 9.886], [2.573, 0.771, 6.03], [4.541, 2.48, 7.164], [5.128, 10.182, 6.194], [2.407, 8.921, 11.597], [0.274, 1.964, 15.161], [8.674, 9.085, 11.667], [7.558, 8.175, 12.421], [6.755, 4.979, 10.142], [4.878, 8.035, 11.961], [5.6, 2.409, 15.092], [2.771, 4.188, 9.886], [3.712, 7.438, 14.974], [2.347, 10.496, 7.465], [3.126, 0.2, 13.643], [4.578, 6.407, 7.944], [9.556, 3.692, 10.254], [0.372, 4.306, 10.981], [6.556, 6.545, 10.577], [9.434, 2.263, 11.022], [7.896, 7.128, 8.112], [5.435, 1.147, 6.876], [3.135, 2.264, 6.368], [9.962, 4.317, 7.156], [8.608, 0.143, 12.136], [4.354, 2.448, 8.771], [2.32, 7.533, 7.854], [6.473, 6.124, 6.186], [8.878, 5.3, 6.433], [1.109, 0.936, 5.349], [4.064, 8.601, 9.544], [0.96, 6.769, 8.33], [9.624, 3.639, 8.603], [4.681, 8.892, 7.079], [5.628, 5.337, 7.337], [1.907, 1.764, 9.398], [3.78, 10.468, 5.27], [10.252, 8.642, 11.759], [7.142, 2.556, 18.111], [0.93, 9.906, 9.685], [5.706, 5.591, 20.719], [6.96, 2.089, 22.301], [2.809, 3.999, 16.374], [5.732, 9.081, 18.594], [8.429, 5.593, 20.906], [5.706, 2.09, 20.718], [5.668, 0.34, 22.675], [3.101, 7.352, 17.294], [5.667, 7.346, 22.675], [4.766, 0.341, 19.069], [4.505, 8.953, 16.995], [8.913, 9.713, 14.624], [0.414, 3.842, 22.667], [9.545, 7.341, 21.194], [9.938, 2.277, 16.599], [5.537, 9.523, 14.487], [9.809, 3.824, 19.056], [0.176, 9.106, 15.239], [3.728, 9.411, 15.11], [6.962, 9.088, 22.301], [9.781, 0.316, 19.094], [3.181, 2.092, 20.915], [5.709, 9.086, 20.717], [9.543, 3.841, 21.193], [0.414, 0.341, 22.668], [7.08, 5.331, 17.218], [8.43, 9.09, 20.907], [1.843, 5.785, 16.723], [9.646, 5.584, 17.055], [4.293, 7.344, 21.205], [0.725, 7.584, 14.161], [8.11, 7.339, 22.724], [2.855, 3.841, 22.727], [4.635, 3.896, 19.069], [5.667, 3.844, 22.676], [6.663, 1.305, 15.495], [8.108, 3.841, 22.719], [1.705, 9.09, 22.3], [6.08, 3.897, 14.718], [0.413, 7.341, 22.668], [6.921, 7.346, 18.797], [9.856, 8.665, 17.022], [5.662, 5.684, 18.636], [9.719, 7.218, 19.101], [0.486, 1.944, 18.579], [0.456, 5.585, 20.711], [1.973, 8.863, 16.456], [1.707, 5.589, 22.299], [6.962, 5.591, 22.3], [4.406, 5.678, 17.038], [4.406, 7.328, 19.037], [3.494, 4.791, 14.599], [9.544, 0.342, 21.195], [3.178, 9.094, 20.915], [2.854, 0.342, 22.73], [3.179, 5.593, 20.913], [0.453, 2.089, 20.713], [8.11, 0.34, 22.722], [4.294, 0.342, 21.206], [1.699, 0.414, 18.381], [8.402, 7.182, 17.442], [0.607, 9.233, 18.572], [7.196, 9.796, 15.516], [4.295, 3.844, 21.204], [0.862, 0.48, 15.274], [5.358, 2.153, 18.448], [1.728, 3.612, 18.12], [0.455, 9.086, 20.713], [8.426, 2.09, 20.906], [1.707, 2.091, 22.299], [2.853, 7.341, 22.728], [0.58, 5.57, 18.487], [1.704, 7.407, 18.728], [7.196, 9.767, 17.531], [4.885, 2.029, 13.571], [2.199, 6.298, 13.983], [7.285, 7.652, 15.808], [5.794, 6.071, 15.285], [1.493, 3.043, 15.24], [4.645, 4.216, 12.702], [8.545, 3.758, 17.302], [9.892, 2.058, 13.744]]}, "structure_after_r2SCAN": {"cell_angstrom": [10.5, 10.5, 28.0], "elements": "O O Si O O O O O O O Si O O O Si Si O O Si Si O O Si Si O O Si O Si Si O Si Si Si Si Si O Si Si O Si O Si O O O O O Si O O O O O O Si O O O O O O O Si O O Si O O O O O O Hf Hf Hf O O O Hf O O O O O Hf O O O Hf Hf Hf O O O Hf O O O O O Hf O O O O O O O Hf O O O O Hf O Hf O O Hf Hf O O O Hf O O O O O Hf O Hf Hf Hf Hf O Hf O O O Hf O Hf O O O In O Dy O Dy In O", "tags": "1010001011010010111101101000001110001111111110101111000010000010000101112211222121112211111212222121121221212212111112122111222222211112111222211111111111", "positions_angstrom": [[8.359, 8.884, 10.083], [10.096, 2.97, 6.194], [0.927, 9.612, 11.246], [10.276, 7.886, 8.317], [8.275, 9.634, 7.674], [0.673, 5.413, 7.436], [8.337, 4.751, 10.545], [6.567, 9.819, 5.529], [1.268, 6.402, 9.882], [0.645, 0.569, 11.92], [7.968, 6.648, 6.543], [5.886, 6.057, 13.007], [10.433, 0.871, 7.739], [6.603, 4.826, 8.535], [6.212, 7.23, 11.953], [10.237, 1.318, 6.184], [3.425, 2.321, 11.468], [4.548, 2.35, 16.213], [9.699, 1.305, 12.178], [1.742, 5.105, 10.706], [8.426, 7.992, 5.687], [4.442, 0.044, 11.323], [3.917, 1.056, 12.483], [3.906, 7.888, 8.093], [2.578, 5.414, 12.054], [9.047, 0.356, 5.56], [1.273, 0.52, 8.57], [5.052, 3.951, 6.714], [8.095, 9.594, 6.061], [8.754, 8.41, 8.626], [5.818, 4.013, 10.904], [3.905, 9.024, 11.067], [3.16, 2.645, 9.839], [2.573, 0.771, 6.03], [4.541, 2.48, 7.164], [5.128, 10.182, 6.194], [2.356, 8.927, 11.593], [0.281, 1.765, 14.989], [8.621, 9.091, 11.66], [7.483, 8.178, 12.378], [6.782, 5.002, 10.126], [4.828, 8.072, 11.952], [5.648, 2.347, 14.906], [2.769, 4.208, 9.815], [3.554, 7.361, 14.822], [2.347, 10.496, 7.465], [3.053, 0.243, 13.55], [4.578, 6.407, 7.944], [9.542, 3.739, 10.237], [0.394, 4.262, 10.967], [6.474, 6.563, 10.516], [9.322, 2.316, 10.973], [7.896, 7.128, 8.112], [5.435, 1.147, 6.876], [3.135, 2.264, 6.368], [9.962, 4.317, 7.156], [8.532, 0.168, 12.04], [4.354, 2.448, 8.771], [2.32, 7.533, 7.854], [6.473, 6.124, 6.186], [8.878, 5.3, 6.433], [1.109, 0.936, 5.349], [4.038, 8.593, 9.537], [0.96, 6.769, 8.33], [9.624, 3.639, 8.603], [4.681, 8.892, 7.079], [5.628, 5.337, 7.337], [1.876, 1.78, 9.381], [3.78, 10.468, 5.27], [10.209, 8.674, 11.784], [7.098, 2.44, 17.957], [0.933, 9.872, 9.648], [5.58, 5.356, 20.476], [6.834, 1.854, 22.058], [2.824, 3.787, 16.256], [5.573, 8.907, 18.369], [8.303, 5.358, 20.663], [5.58, 1.854, 20.475], [5.542, 0.105, 22.432], [2.959, 7.154, 17.118], [5.541, 7.111, 22.432], [4.581, 0.134, 18.868], [4.267, 8.789, 16.855], [8.779, 9.571, 14.426], [0.288, 3.606, 22.424], [9.419, 7.106, 20.95], [9.916, 2.052, 16.402], [5.337, 9.573, 14.485], [9.681, 3.614, 18.807], [-0.005, 8.897, 15.046], [3.506, 9.35, 15.005], [6.837, 8.853, 22.058], [9.685, 0.099, 18.842], [3.055, 1.857, 20.672], [5.583, 8.851, 20.474], [9.417, 3.606, 20.95], [0.288, 0.106, 22.425], [7.0, 5.158, 16.997], [8.304, 8.855, 20.664], [1.754, 5.562, 16.491], [9.568, 5.352, 16.764], [4.167, 7.109, 20.962], [0.517, 7.317, 14.054], [7.984, 7.104, 22.48], [2.729, 3.606, 22.484], [4.538, 3.65, 18.797], [5.541, 3.608, 22.433], [6.823, 1.328, 15.218], [7.982, 3.606, 22.476], [1.58, 8.855, 22.057], [6.044, 3.869, 14.571], [0.287, 7.106, 22.425], [6.791, 7.191, 18.52], [9.65, 8.514, 16.833], [5.572, 5.474, 18.416], [9.571, 6.945, 18.854], [0.378, 1.736, 18.358], [0.331, 5.35, 20.468], [1.743, 8.669, 16.351], [1.581, 5.354, 22.056], [6.836, 5.356, 22.057], [4.298, 5.496, 16.856], [4.286, 7.093, 18.822], [3.442, 4.643, 14.506], [9.418, 0.107, 20.952], [3.052, 8.859, 20.672], [2.728, 0.107, 22.487], [3.053, 5.358, 20.67], [0.327, 1.854, 20.47], [7.984, 0.105, 22.479], [4.169, 0.107, 20.963], [1.599, 0.23, 18.126], [8.309, 6.931, 17.216], [0.51, 9.036, 18.312], [7.083, 9.765, 15.366], [4.169, 3.609, 20.96], [0.787, 0.239, 15.019], [5.345, 1.906, 18.263], [1.64, 3.44, 17.95], [0.33, 8.851, 20.47], [8.301, 1.855, 20.663], [1.582, 1.856, 22.056], [2.727, 7.106, 22.485], [0.468, 5.32, 18.247], [1.562, 7.163, 18.535], [6.872, 9.912, 17.35], [4.916, 1.985, 13.419], [2.057, 6.095, 13.979], [7.124, 7.612, 15.697], [5.671, 6.012, 15.143], [1.547, 2.773, 15.127], [4.616, 4.178, 12.592], [8.463, 3.537, 16.986], [9.861, 2.028, 13.642]]}, "notes_on_the_results": {"known_limit": "Where our DFT code holds a lanthanide's 4f shell in the core, it uses pslibrary's PAW files with an added f projector. That projector was set by agreement with VASP, so a repeat in VASP isn't wholly independent. "}, "run_times": ["melt and quench of 2 cells with the learned potential PET-MAD, 64 runs (154 atoms): 1,740 to 5,097 s each on 4 vCPUs (AMD EPYC, Intel Xeon).", "r²SCAN relaxation in our DFT code, 128 runs (154 atoms): 79 to 1,364 s each on 16 vCPUs (AMD EPYC, Intel Xeon).", "HSE06 single point in our DFT code, 4 runs (154 atoms): 399 to 471 s each on 16 vCPUs (AMD EPYC)."]}